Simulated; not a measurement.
{"formula": "Fe3Al2Si4", "space_group": "Cmcm", "property": "surface energy and work function", "of": {"face": "(0 0 1)", "terminations": ["half a plane of Si, with Si at 0.27 Å beneath it as cut", "half a plane of Si, with Al at 0.96 Å beneath it as cut"]}, "method": {"name": "r²SCAN on a slab", "program": "dft", "known_error": "In our r²SCAN tests, work functions were 0.2 eV too low on average and up to 0.7 (37 faces of 16 crystals), and five elements' mean surface energies within 21% of measurement; compounds' are untested."}, "notes": ["The slab has no spin, so any moment that Fe would take up at the face is left out.", "The surface stress is rough: in our test on one face of a metal, it went from 0.8 to 1.9 N/m with the mesh and the thickness.", "The cut leaves half of one plane on each side, and a face that ends in a whole plane can have very different values.", "The slab's two sides differ, so its energy and stress are their means, and any pair of numbers is in the order of the terminations.", "The slab is bare and stoichiometric. A learned potential (PET-OMat) chose its cut and starting positions, from which r²SCAN relaxed it, with its middle held. A reconstruction may have been missed, and no other thickness was tried.", "The remaining notes are on the crystal's structure and ground state.", "r²SCAN puts the magnetic metals Cr, Fe and Co too low in energy beside many of their compounds, so one that has been made can seem unstable, most of all where that element is among its competing phases."], "structure": {"cell": {"a": 3.626, "b": 12.121, "c": 9.977}, "sites": [["Fe", "4c", 0, 0.1471, 0.25], ["Fe", "8f", 0, 0.35, 0.1258], ["Al", "8f", 0, 0.4425, 0.6097], ["Si", "4c", 0, 0.7585, 0.25], ["Si", "4c", 0, 0.9539, 0.25], ["Si", "8f", 0, 0.1809, 0.0134]], "relaxed_in": "r²SCAN", "starting_structure": "a measured one from the Crystallography Open Database", "slab": {"atoms": 72, "thickness_A": 20.0, "surface_cell": {"a": 6.33, "b": 7.25, "gamma": 106.7}}}, "values": {"mean_surface_energy_J_per_m2": 2.31, "work_function_eV": [4.68, 4.86], "mean_tensile_surface_stress_averaged_over_directions_N_per_m": 2.8, "outer_atoms_move_out_from_slab_middle_A": [{"Si": -0.32}, {"Si": -0.09}]}, "ground_state": {"method": "r²SCAN", "program": "dft", "energy_above_hull_meV_per_atom": 26, "magnetic_order": "none"}, "notes_on_the_results": {"notes": ["The cut breaks 18.2 Fe–Si (2.31 to 2.40 Å), 9.1 Fe–Al (2.60 Å), 4.6 Al–Al (2.60 Å), 4.6 Al–Si (2.54 Å) and 4.6 Si–Si (2.48 Å) bonds per nm², for the two new faces together.", "Another cut of this face gives 2.41 J/m², as the mean of its two sides.", "Another cut of this face gives 2.31 J/m²."]}, "run_times": {"this_property": ["The learned potential PET-OMat, first guess at the structure, which DFT may not use (18 atoms): 10 s on 4 vCPUs (Intel Xeon).", "The learned potential PET-OMat, screening and relaxations of candidate slabs, 4 runs (at most 112 atoms): from 53 s (1 face) to 3.6 min (16 faces) on 16 vCPUs (AMD EPYC), summing to 7.7 min.", "r²SCAN relaxation in a fixed cell, 5 runs (cell with vacuum): from 71 s (36 atoms, 40 k-points, 4 steps) to 24 min (72 atoms, 30 k-points, 6 steps) on 16 vCPUs, summing to 67 min.", "r²SCAN single point, 10 runs: from 18 s (18 atoms, 990 k-points) to 8.4 min (72 atoms, 72 k-points, cell with vacuum) on 16 vCPUs, summing to 25 min.", "Together these used 27 vCPU-hours.", "These runs were for 5 cuts of its faces together."]}}